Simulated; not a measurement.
{"series": "Capture at the (+3/+2) level of defects on a site of O in crystalline InGaZnO₄, with Ga and Zn ordered in rows", "what_changes": "the atom that is put in", "about": "These values are gathered from the members' own records, and the series may have further members that aren't given here. A pair of members is compared in the methods that have both. The methods disagree on it if two put it in opposite orders, each by more than any stated margin, and it's otherwise too close to tell if one is within that margin. Signs are counted likewise. A percentage is null where the mean size is within the margin. Agreement between methods doesn't show that they're right.", "quantities": [{"quantity": "the level above the valence band, in eV", "methods_and_checks": ["DFT, in supercells of 120 to 224 sites, with the screened hybrid HSE06, r²SCAN with 1/ε∞ of exact exchange (DD-r²SCAN), the middle-range hybrid HISS and plain r²SCAN. Each has its own band edges and its own curves, along the line between the two charges' minima. A small v is a vacancy. HSE06's levels passed their lab check, missing 55 measured ones, mostly in Si, Ge and GaN, by 0.13 eV on average (10% of the gap), while HISS's and r²SCAN's failed it. HSE06's differences within a host missed by 0.14 eV, nearly their own mean size, its only three in oxides were about 0.4 eV too shallow, and no gate oxide or silicon nitride was checked."], "members": [{"member": "N_O", "note": "It lies on site 1 of O's 4 kinds (2 Ga and 2 Zn at a mean 1.99 Å in the crystal). +3 is never the stable charge. +2 is never the stable charge. Its own record has further notes.", "HSE06": 1.05, "DD-r²SCAN": 1.66, "HISS": 1.57, "r²SCAN": 0.14}, {"member": "S_O", "note": "It lies on site 1 of O's 4 kinds (2 Ga and 2 Zn at a mean 1.99 Å in the crystal). +3 is never the stable charge. +2 is never the stable charge. Its own record has further notes. It's outside the gap in r²SCAN.", "HSE06": 0.14, "DD-r²SCAN": 0.65, "HISS": 0.52, "r²SCAN": -0.55}], "agreement": {"margin": 0.03, "all methods": {"on_each_member's_sign": {"agree": 1, "disagree": 1}, "on_each_pair's_order": {"agree": 1, "disagree": 0}}, "DD-r²SCAN against HSE06": {"on_each_member's_sign": {"agree": 2, "disagree": 0}, "on_each_pair's_order": {"agree": 1, "disagree": 0}, "mean_difference": 0.56, "mean_absolute_difference_as_percent_of_the_mean_size": 94.1, "mean_absolute_difference_in_changes_between_members_as_percent_of_their_mean_size": 11.0}, "HISS against HSE06": {"on_each_member's_sign": {"agree": 2, "disagree": 0}, "on_each_pair's_order": {"agree": 1, "disagree": 0}, "mean_difference": 0.45, "mean_absolute_difference_as_percent_of_the_mean_size": 75.6, "mean_absolute_difference_in_changes_between_members_as_percent_of_their_mean_size": 15.4}, "r²SCAN against HSE06": {"on_each_member's_sign": {"agree": 1, "disagree": 1}, "on_each_pair's_order": {"agree": 1, "disagree": 0}, "mean_difference": -0.8, "mean_absolute_difference_as_percent_of_the_mean_size": 134.5, "mean_absolute_difference_in_changes_between_members_as_percent_of_their_mean_size": 24.2}}}, {"quantity": "the mean of the two charges' relaxation energies, in eV", "methods_and_checks": ["DFT, in supercells of 120 to 224 sites, with the screened hybrid HSE06, r²SCAN with 1/ε∞ of exact exchange (DD-r²SCAN), the middle-range hybrid HISS and plain r²SCAN. Each has its own band edges and its own curves, along the line between the two charges' minima. A small v is a vacancy. These missed their lab check: 20 in HSE06, mostly in GaN, were too large by 0.17 eV on average (53% of their mean), as an offset and not a factor, though changes within a host were good to 28%."], "members": [{"member": "N_O", "note": "It lies on site 1 of O's 4 kinds (2 Ga and 2 Zn at a mean 1.99 Å in the crystal). +3 is never the stable charge. +2 is never the stable charge. Its own record has further notes. r²SCAN's rests on an extended curve.", "HSE06": 1.47, "DD-r²SCAN": 1.59, "HISS": 1.66, "r²SCAN": 1.19}, {"member": "S_O", "note": "It lies on site 1 of O's 4 kinds (2 Ga and 2 Zn at a mean 1.99 Å in the crystal). +3 is never the stable charge. +2 is never the stable charge. Its own record has further notes. r²SCAN's rests on an extended curve.", "HSE06": 0.95, "DD-r²SCAN": 1.03, "HISS": 1.07}]}, {"quantity": "the classical barrier to capturing an electron, in eV, where the level is in the gap and the curves give one under 2.5", "methods_and_checks": ["DFT, in supercells of 120 to 224 sites, with the screened hybrid HSE06, r²SCAN with 1/ε∞ of exact exchange (DD-r²SCAN), the middle-range hybrid HISS and plain r²SCAN. Each has its own band edges and its own curves, along the line between the two charges' minima. A small v is a vacancy. These missed their lab check: half of 16 in HSE06 were 0.12 to 2.3 eV where the measured activation energy is under 0.09, so a high one doesn't show that the real capture is slow."], "members": [{"member": "N_O", "note": "It lies on site 1 of O's 4 kinds (2 Ga and 2 Zn at a mean 1.99 Å in the crystal). +3 is never the stable charge. +2 is never the stable charge. Its own record has further notes. HSE06's, DD-r²SCAN's and r²SCAN's rest on an extended curve.", "HSE06": 0.02, "DD-r²SCAN": 0.09, "HISS": 0.07, "r²SCAN": 0.02}, {"member": "S_O", "note": "It lies on site 1 of O's 4 kinds (2 Ga and 2 Zn at a mean 1.99 Å in the crystal). +3 is never the stable charge. +2 is never the stable charge. Its own record has further notes."}]}, {"quantity": "the classical barrier to capturing a hole, in eV, where the level is in the gap and the curves give one under 2.5", "methods_and_checks": ["DFT, in supercells of 120 to 224 sites, with the screened hybrid HSE06, r²SCAN with 1/ε∞ of exact exchange (DD-r²SCAN), the middle-range hybrid HISS and plain r²SCAN. Each has its own band edges and its own curves, along the line between the two charges' minima. A small v is a vacancy. These missed their lab check: half of 16 in HSE06 were 0.12 to 2.3 eV where the measured activation energy is under 0.09, so a high one doesn't show that the real capture is slow."], "members": [{"member": "N_O", "note": "It lies on site 1 of O's 4 kinds (2 Ga and 2 Zn at a mean 1.99 Å in the crystal). +3 is never the stable charge. +2 is never the stable charge. Its own record has further notes.", "HSE06": 0.02, "DD-r²SCAN": 0.01, "HISS": 0.0}, {"member": "S_O", "note": "It lies on site 1 of O's 4 kinds (2 Ga and 2 Zn at a mean 1.99 Å in the crystal). +3 is never the stable charge. +2 is never the stable charge. Its own record has further notes.", "DD-r²SCAN": 0.03, "HISS": 0.07}]}]}